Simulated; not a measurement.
{"formula": "MgTi5", "space_group": "Cm", "property": "magnetic ground state among collinear orders", "method": {"name": "r²SCAN", "program": "dft", "known_error": "On metals with no moment on V to Ni or in an f shell in our tests, it told rightly whether a magnet has a net moment or is an antiferromagnet in 4 of 7, gave moments to 7 of 18 that have no magnetic order, and made weak magnets' moments several times too large. Its competing phases and elements may have used any of our builds. Put on one zero, their energies agreed within 0.13 meV per atom in nine of ten, but about one magnetic run in fifty ended in another state."}, "notes": ["The moments are spins alone, and a site's is that within a sphere whose radius is about 0.4 of its atom's shortest bond.", "A label such as Ti1 counts that element's sites, in the structure's order."], "caution": "Some of these results are doubtful; see the notes after them.", "values": {"magnetic_order": "antiferromagnetic", "kind_of_order_is_decided_in_this_method": true, "net_moment_μB_per_formula_unit": 0.0, "site_moments_μB": {"Ti1": [0.46, -0.46], "Ti2": [0.41, -0.41], "Ti3": [0.52, -0.52], "Ti4": [0.18, -0.18], "Ti5": [0.67, -0.67]}, "list_of_orders": [{"order": "spins opposed in none of the Ti1–Ti2 pairs at 2.82 Å, none of the Ti2–Ti3 pairs at 2.83 Å, all of the Ti1–Ti3 pairs at 2.86 Å and all of the Ti2–Ti5 pairs at 2.90 Å (0.3 to 0.6 μB on only 4/5 of the Ti)", "energy_meV_per_magnetic_atom": -6.2}, {"order": "spins opposed in all of the Ti1–Ti2 pairs at 2.82 Å, all of the Ti2–Ti3 pairs at 2.83 Å, all of the Ti1–Ti3 pairs at 2.86 Å and all of the Ti2–Ti5 pairs at 2.90 Å (0.2 to 0.6 μB on only 4/5 of the Ti)", "energy_meV_per_magnetic_atom": -1.0}, {"order": "spins opposed in none of the Ti1–Ti2 pairs at 2.82 Å, none of the Ti2–Ti3 pairs at 2.83 Å, all of the Ti3–Ti4 pairs at 2.86 Å, all of the Ti1–Ti3 pairs at 2.86 Å, all of the Ti2–Ti5 pairs at 2.90 Å and all of the Ti4–Ti5 pairs at 2.90 Å (0.2 to 0.5 μB on Ti)", "energy_meV_per_magnetic_atom": -0.4}, {"order": "spins opposed in none of the Ti2–Ti3 pairs at 2.83 Å and all of the Ti2–Ti5 pairs at 2.90 Å (0.3 μB on only 3/5 of the Ti)", "energy_meV_per_magnetic_atom": 0}]}, "structure": {"cell": {"a": 11.008, "b": 2.856, "c": 7.078, "beta": 103.65}, "sites": [["Mg", "2a", 0, 0, 0], ["Ti", "2a", 0.0709, 0, 0.6232], ["Ti", "2a", 0.3293, 0, 0.6655], ["Ti", "2a", 0.3999, 0, 0.3133], ["Ti", "2a", 0.6782, 0, 0.3414], ["Ti", "2a", 0.7341, 0, 0.9669]], "relaxed_in": "r²SCAN", "starting_structure": "a calculated one from the Alexandria database"}, "ground_state": {"method": "r²SCAN", "program": "dft", "energy_above_hull_meV_per_atom": 96}, "notes_on_the_results": {"notes": ["By their coarse meshes of k-points, the list's energies can be several meV off.", "Another structure of this formula, one from the Materials Project in space group P-6m2, lies 23 meV per atom below the crystal.", "Spins are parallel out to 2.86 Å, and opposed in all of the Ti1–Ti3 pairs at 2.91 Å and in all of the Ti2–Ti5 pairs at 2.96 Å. That leaves out the Ti atoms with smaller moments. The spins form alternating (010) layers, 1.4 Å apart. DFT often gives a metal weak moments that the real one lacks, so this one's may not be real.", "This is the lowest state found from 23 collinear starts. The list's distances and energies, per magnetic atom, are from rougher runs with fewer k-points, on the structure relaxed from parallel spins. The order that ends lowest has none of Ti1–Ti2 at 2.82 Å, none of Ti2–Ti3 at 2.83 Å, all of Ti3–Ti4 at 2.86 Å, all of Ti1–Ti3 at 2.86 Å, all of Ti2–Ti5 at 2.90 Å and none of Ti4–Ti5 at 2.90 Å opposed. With the two compared states relaxed and with the full k-points, this state lies 8.1 meV per magnetic atom below the state that parallel spins led to. Some spins of a parallel start turned over by themselves, so there is no relaxed parallel state to compare with. The list leaves out further states, from 0.0 up. The atoms that count as magnetic here are 4/5 of the Ti."]}}